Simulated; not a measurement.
{"formula": "PdZnIn", "space_group": "I4/mmm", "property": "plasma frequency and Fermi velocity", "method": {"name": "r²SCAN", "program": "The DFT code and BoltzTraP2 26.3.1", "known_error": "In our tests on 28 metals, its plasma frequencies missed the measured ones by 13% in the median and were mostly too high, most of all in the magnets Fe and FeSn, at 1.7 and 2.6 times the measured."}, "notes": ["BoltzTraP2 interpolated the bands from 198 irreducible k-points. The sums over the Fermi surface are at 300 K, without spin–orbit coupling. The plasma frequency is Drude's, unscreened. All electrons are taken to have one mean free path λ, which isn't calculated. Correlations that make electrons heavier are left out."], "values": {"plasma_frequency_eV": 7.01, "rms_fermi_velocity_1e5_m_per_s": 9.9, "resistivity_times_mean_free_path_1e-16_ohm_m2": 10.3, "lowest_plasma_frequency_eV": 6.92, "highest_plasma_frequency_eV": 7.18, "resistivity_times_mean_free_path_along_best_axis_1e-16_ohm_m2": 10.1, "resistivity_times_mean_free_path_along_worst_axis_1e-16_ohm_m2": 10.7}, "structure": {"cell": {"a": 3.159, "c": 21.071}, "sites": [["Pd", "4e", 0, 0, 0.1497], ["Zn", "4e", 0, 0, 0.2838], ["In", "4e", 0, 0, 0.432]], "relaxed_in": "r²SCAN", "starting_structure": "a calculated one from the Alexandria database"}, "ground_state": {"method": "r²SCAN", "program": "dft", "energy_above_hull_meV_per_atom": 70, "magnetic_order": "none"}, "notes_on_the_results": {"notes": ["The plasma frequency is 6.92 eV in the ab plane and 7.18 along c, with a root mean square of 7.01. On their own k-mesh, these sums have 0.34 states per eV and atom at the Fermi level.", "The resistivity times λ is 10.1 × 10⁻¹⁶ Ω m² in the ab plane and 10.7 along c, with a harmonic mean of 10.3.", "The remaining notes are on the crystal's structure and ground state.", "Another structure of this formula, one from Alexandria in space group Cmcm, lies 42 meV per atom below the crystal."]}, "run_times": {"this_property": ["r²SCAN single point with band energies, 3 runs (6 atoms, 484 k-points): from 18 s (bands at 72 k-points) to 50 s (bands at 320 k-points) on 4 vCPUs (Intel Xeon), summing to 1.8 min.", "BoltzTraP2, band interpolation and Boltzmann transport, 2 runs (6 atoms): 11 s (4 bands, 72 irreducible k-points) and 11 s (5 bands, 198 irreducible k-points) on 4 vCPUs (AMD EPYC).", "Together these used 8.6 vCPU-minutes."]}}